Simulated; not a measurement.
{"property": "capture of carriers at a defect's level", "host": "β-Si₃N₄", "formula": "Si3N4", "space_group": "P6_3/m", "defect": "Ge on a site of Si next to a vacancy of N", "symbol": "Ge_Si–v_N", "level": "(+1/0)", "lies_on": "site 2 of N's 2 kinds (3 Si at a mean 1.74 Å in the crystal)", "method": "Every value is calculated by DFT, and not measured, in our plane-wave PAW DFT code. Each is under its method's name: the screened hybrid HSE06; DD-r²SCAN, which is r²SCAN with a share of 1/ε∞ = 0.248 of unscreened exact exchange; the middle-range hybrid HISS; or plain r²SCAN, whose gap is too narrow. The cell has 168 sites, on r²SCAN's lattice, with one mean-value k-point and smooth cutoffs centred on 480 eV (HSE06 and HISS) and 510 eV (DD-r²SCAN and r²SCAN). Each charge's start came from a search of many sites, shapes and spins in r²SCAN and HSE06, on an earlier build. HSE06 relaxed those starts. To find two states that a downhill path joins, one charge's structure is then given the other charge and relaxed. Each method relaxed both states at those spins, and followed each along the line through the minima, with closed shells kept unpolarised. Lower electronic states were searched for at both minima's structures, and not at the other points. The points take a looser SCF tolerance than the default, which moved a test's energy by under 0.2 meV. Where the carrier leaves its orbital on the defect, the difference of the two curves is extended as a straight line. Levels have Kumagai and Oba's correction (Phys. Rev. B 89, 195205), and count from that method's own band edges. The ions beyond the cell are added, as a second vibration that a point charge displaces, to the relaxation energies, Huang–Rhys factors, light, barriers and cross-sections. Cross-sections follow Alkauskas, Yan and Van de Walle (Phys. Rev. B 90, 075202), on each method's anharmonic curves. All take HSE06's electron–phonon coupling with the bands within 26 meV of the edge, uncorrected for the cell's charge, and a point charge's Sommerfeld factor at HSE06's harmonic mean mass. That analysis is by our own code. There is no spin–orbit coupling, dispersion term, vibrational entropy or narrowing of the gap by vibrations.", "lab_check": {"result": "This kind missed most of the marks that were set before it was compared with measurements. Only its levels passed. The figures are HSE06's, mostly for Si, Ge and GaN, and no gate oxide or silicon nitride was checked.", "levels": "Passed in HSE06 and DD-r²SCAN, and missed in the other two. 55 of 57 were found, and missed by 0.13 eV on average (10% of the gap), and by up to 0.67. DD-r²SCAN's missed by 0.13, HISS's by 0.18 and r²SCAN's by 0.28. Differences within a host missed by 0.14 eV, which is 90% of their mean size, though those over 0.2 eV had the right sign in 93% of pairs. The only three in oxides (Ga₂O₃ and ZnO) were all about 0.4 eV too shallow (34 to 71% of their depth). HSE06's gaps of GaN and AlN are 8% too narrow, and the other hybrids' 5 to 16% too wide. Oxides' gaps may be further off.", "relaxation_energies": "Missed. 20 were too large by 0.17 eV on average (53% of the measured mean), as an offset and not a factor, and the other hybrids' were larger still. In GaN about 0.07 eV of that comes from how the measured ones are defined. Changes within a host were good to 28%, and those over 0.1 eV had the right sign in 96% of pairs. Ten phonon energies were 37% too low, largely as they leave out the ions beyond the cell.", "light": "Missed. All 16 energies were too low, by 0.45 eV on average (17%; DD-r²SCAN's missed by 12% and HISS's by 11%) and by up to 1.3 in ZnO, though changes over 0.2 eV within a host all had the right sign. Ten widths in GaN were within 11% on average, but their order was unreliable.", "cross_sections": "Missed badly. 30 of 44 got a value. The 16 that release under three times their relaxation energy were off by a median factor of 10, and by up to 10⁵. The other 14 were off by a median factor of about 6,000, and by up to 10¹⁰ or more, nearly all too low, as were all 7 at attractive centres.", "barriers": "Missed. The cross-sections' own had a value for only 11, which missed by 0.02 eV on average, or as much as their size. Of the 16 classical barriers on the curves, 8 were under 0.1 eV, and the rest were 0.12 to 2.3 eV. So a high barrier or a small cross-section here doesn't show that the real capture is slow."}, "known_error": "A random sample, of 69 levels of 25 defects, was repeated in HSE06 in a cell about twice as large, at one k-point. In gaps over 2 eV the levels moved by 0.3% of the gap on average, the relaxation energies by 1.5% of their mean and the barriers by 5% of theirs. In narrower gaps those were 1.3%, 7% and 27%, the last mostly in a few cases. Cross-sections typically moved under twofold, but at worst by over 10⁵ (in Ge). By the later, fuller set of those repeats, about one in nine distances between the minima, and one in seven Huang–Rhys factors, moved by 10% or more. Searching 26 crossings in all coordinates changed their barriers by about 20% of their mean, and lowered 5 by over 0.1 eV. In a small cell, VASP's HSE06 repeated 172 sums of the two relaxation energies to 0.3% of their mean in the wider gaps, and to 0.5% in the narrower. In one more it ended in another electronic state, and was 55% higher. A barrier that rests on an extended curve is rough. Searching 61 defects again, with three times the random moves, found a lower state at 7 of their 183 stable charges (4%).", "definitions": "Q is the mass-weighted distance along the straight line from the higher charge's minimum (x = 0) to the lower's (x = 1). A charge's relaxation energy is its energy at the other's structure above its own minimum. Its phonon energy is from the cell's curvature along Q about that minimum, and its Huang–Rhys factor counts the phonons in its relaxation. A barrier on the curves is the least classical energy at which the two states meet, with the carrier at its band's edge. Tunnelling or a crossing off the line can make a real activation energy far lower, and a repulsive centre's field adds to it. Marcus's is (released − λ)²/4λ, for the mean relaxation energy λ, where the two are within twofold. A capture is inverted if it releases more than the final charge's relaxation energy. Light's energies are vertical ones, between the level and that band's edge. They're given where they lie in the gap and both charges keep the carrier on the defect, and don't show that it glows. A width is at half height, for a Gaussian. It takes one vibration along the line for all those in the cell, and so is narrower than they would give wherever soft and stiff ones both take part. A cross-section is for direct capture by many phonons alone, into one final structure, and is the coefficient over √(3kT/m), with the density-of-states mass. It leaves out capture through excited or hydrogen-like states, other vibrations, Auger capture and light, so a real one can be far larger. The carrier is taken to be in its band, though many oxides trap holes by themselves. A host's atom between the sites, with an empty site beside it, has sometimes just swung aside by about 1 Å, with its bonds whole. A small v is a vacancy.", "notes_with_values_in_HSE06_unless_they_name_another_method": ["Some of these results are doubtful; see the notes after them."], "band_gap_eV": {"HSE06": 5.77, "DD-r²SCAN": 6.95, "HISS": 6.62, "r²SCAN": 4.99}, "level_above_valence_band_eV": {"HSE06": 3.45, "DD-r²SCAN": 3.97, "HISS": 4.03, "r²SCAN": 2.76}, "distance_between_the_minima_u½Å": {"HSE06": 2.04, "DD-r²SCAN": 2.0, "HISS": 2.03, "r²SCAN": 1.96}, "longest_move_of_an_atom_Å": {"HSE06": 0.16, "DD-r²SCAN": 0.15, "HISS": 0.16, "r²SCAN": 0.15}, "part_of_each_relaxation_energy_from_ions_beyond_the_cell_eV": 0.21, "states": [{"charge": 1, "net_spin_μB": 0, "structure_in_HSE06": "One Ge lies on a 4-fold site of Si, with 3 N at 1.85 to 1.89 Å. A 3-fold site of N is empty, 1.50 Å from the Ge. Of the host's other atoms, these have drawn together: Si–Si from 3.00 to 2.51 Å and N–Si from 3.11 to 1.93 Å.", "relaxation_energy_eV": {"HSE06": 0.84, "DD-r²SCAN": 0.87, "HISS": 0.9, "r²SCAN": 0.8}, "phonon_energy_meV": {"HSE06": 36, "DD-r²SCAN": 37, "HISS": 38, "r²SCAN": 36}, "Huang_Rhys_factor": {"HSE06": 19.0, "DD-r²SCAN": 19.0, "HISS": 20.0, "r²SCAN": 18.0}}, {"charge": 0, "net_spin_μB": 1, "structure_in_HSE06": "One Ge lies 0.31 Å from a 4-fold site of Si, with 3 N at 1.92 to 1.94 Å. A 3-fold site of N is empty, 1.44 Å from the Ge. Of the host's other atoms, these have drawn together: N–Si from 3.11 to 2.01 Å.", "relaxation_energy_eV": {"HSE06": 0.84, "DD-r²SCAN": 0.88, "HISS": 0.9, "r²SCAN": 0.8}, "phonon_energy_meV": {"HSE06": 36, "DD-r²SCAN": 38, "HISS": 38, "r²SCAN": 36}, "Huang_Rhys_factor": {"HSE06": 19.0, "DD-r²SCAN": 19.0, "HISS": 20.0, "r²SCAN": 18.0}}], "electron_capture": {"reaction": "Ge_Si–v_N(+1) + e⁻ → Ge_Si–v_N(0)", "centre": "attractive", "energy_released_eV": {"HSE06": 2.31, "DD-r²SCAN": 2.98, "HISS": 2.6, "r²SCAN": 2.23}, "barrier_rests_on_an_extended_curve_in": "DD-r²SCAN", "Marcus's_barrier_eV": {"HSE06": 0.65, "DD-r²SCAN": 1.27, "HISS": 0.8, "r²SCAN": 0.64}, "emitted_light_eV": {"HSE06": 1.48, "DD-r²SCAN": 2.1, "HISS": 1.69, "r²SCAN": 1.43}, "its_width_at_0_K_eV": {"HSE06": 0.52, "DD-r²SCAN": 0.53, "HISS": 0.54, "r²SCAN": 0.51}, "absorbed_light_that_frees_the_carrier_eV": {"HSE06": 3.15, "DD-r²SCAN": 3.85, "HISS": 3.49, "r²SCAN": 3.03}, "doubts_on_the_cross_section": "With the coupling at Ge_Si–v_N(+1) instead, HSE06 gives 2.4e-21 cm². An attractive centre often captures much faster through its hydrogen-like states.", "direct_multiphonon_cross_section_at_300_K_cm²": {"HSE06": 9.2e-20, "DD-r²SCAN": 1.8e-23, "HISS": 9.3e-21, "r²SCAN": 1.4e-19}, "its_range_among_the_hybrids_in_decades": 3.7, "in_HSE06": {"coupling_eV_per_u½Å": 0.0092, "coupling_taken_at": "Ge_Si–v_N(0)", "Sommerfeld_factor_at_300_K": 14.0, "coefficient_at_300_K_cm³_per_s": 1.3e-12, "cross_section_cm²": {"150 K": 6e-20, "450 K": 2.1e-19}, "its_activation_energy_near_300_K_eV": 0.04}}, "hole_capture": {"reaction": "Ge_Si–v_N(0) + h⁺ → Ge_Si–v_N(+1)", "centre": "neutral", "energy_released_eV": {"HSE06": 3.45, "DD-r²SCAN": 3.97, "HISS": 4.03, "r²SCAN": 2.76}, "barrier_on_the_curves_eV": {"DD-r²SCAN": "over 2.5", "HISS": "over 2.5"}, "Marcus's_barrier_eV": {"HSE06": 2.05, "DD-r²SCAN": "over 2.5", "HISS": "over 2.5", "r²SCAN": 1.19}, "emitted_light_eV": {"HSE06": 2.62, "DD-r²SCAN": 3.1, "HISS": 3.13, "r²SCAN": 1.95}, "its_width_at_0_K_eV": {"HSE06": 0.52, "DD-r²SCAN": 0.53, "HISS": 0.54, "r²SCAN": 0.51}, "absorbed_light_that_frees_the_carrier_eV": {"HSE06": 4.29, "DD-r²SCAN": 4.85, "HISS": 4.93, "r²SCAN": 3.56}, "doubts_on_the_cross_section": "In HSE06 the capture releases over three times its relaxation energy, where one vibration gives far too little, and other routes usually take over.", "direct_multiphonon_cross_section_at_300_K_cm²": {"HSE06": "under 1e-24", "DD-r²SCAN": "under 1e-24", "HISS": "under 1e-24", "r²SCAN": 1.5e-23}, "in_HSE06": {"coupling_eV_per_u½Å": 0.013, "coupling_taken_at": "Ge_Si–v_N(+1)", "Sommerfeld_factor_at_300_K": 1.0}}, "agreement_between_methods": {"the_level_lies": {"in the gap's upper half": "HSE06, DD-r²SCAN, HISS and r²SCAN"}, "the_lower_barrier_on_the_curves_is": {"the electron's": "HSE06, DD-r²SCAN, HISS and r²SCAN"}, "the_electron's_capture_is": {"inverted": "HSE06, DD-r²SCAN, HISS and r²SCAN"}, "the_hole's_capture_is": {"inverted": "HSE06, DD-r²SCAN, HISS and r²SCAN"}, "range_of_λ_among_the_hybrids_as_percent_of_its_mean": 7}, "atoms_in_HSE06": {"orbital_that_takes_the_carrier": "By Löwdin's projections at x = 0.5 and one k-point, which can make like atoms differ, it has 37% on Si1 (mostly p), 30% on Ge1 (mostly s) and 8% on N3 (mostly p), and 3% on the half of the atoms that is furthest from the defect.", "bonds_and_near_distances_that_change_most_Å_from_+1_to_0": ["Ge1–Si2 3.715 → 3.490", "Si1–Si2 3.887 → 3.764", "Si1–Ge1 2.608 → 2.693", "N5–Si2 1.932 → 2.006", "N1–Ge1 1.852 → 1.924", "N2–Ge1 1.853 → 1.916", "N3–Si3 1.741 → 1.685", "N3–Ge1 1.888 → 1.940", "Si4–N4 1.766 → 1.716"], "shortest_distances_between_a_vacancy's_neighbours_Å": ["Si–Ge 2.61 → 2.69 (2.91 in the perfect crystal)", "Ge–Si 3.71 → 3.49 (3.05 in the perfect crystal)", "Si–Si 3.89 → 3.76 (3.05 in the perfect crystal)"], "columns": "atom | place at x = 0, in Å from the defect's middle | move to x = 1, in Å | moments at x = 0 and 1, in μB | Bader charges likewise", "nearest_atoms": ["Ge1 | -0.01 0.44 -0.61 | -0.01 -0.16 -0.03 | 0.00 0.24 | 1.51 1.32", "Si1 | -0.01 0.56 2.00 | 0.00 -0.07 0.05 | 0.00 0.33 | 2.58 2.21", "N1 | 1.44 1.57 -0.81 | -0.03 -0.02 -0.01 | 0.00 0.01 | -2.18 -2.21", "N2 | -1.45 1.59 -0.83 | 0.02 -0.03 -0.01 | 0.00 0.01 | -2.17 -2.20", "N3 | 0.04 -0.49 -2.25 | 0.00 -0.02 -0.15 | 0.00 0.08 | -2.15 -2.21", "Si2 | 0.22 -3.06 0.61 | 0.00 0.09 -0.01 | 0.00 0.02 | 3.15 3.14", "N4 | 0.03 -0.44 3.44 | 0.01 0.00 0.12 | 0.00 0.05 | -2.37 -2.40", "Si3 | -0.01 0.49 -3.69 | 0.01 0.00 -0.06 | 0.00 0.02 | 3.19 3.19", "Si4 | -0.01 0.50 4.93 | 0.01 0.01 0.06 | 0.00 0.02 | 3.18 3.19", "N5 | 0.05 -4.99 0.61 | 0.00 0.01 0.00 | 0.00 0.00 | -2.40 -2.40"]}, "curves_in_HSE06": {"columns": "x | Q in u½Å | the cell's energy in eV above its own minimum, of Ge_Si–v_N(+1) | of Ge_Si–v_N(0). Brackets mark a point that the curve leaves out, as one charge's electrons are changing their state there or before it, and a dash one that wasn't obtained.", "points": ["-2.01 | -4.09 | 2.597 | –", "-1.47 | -3.00 | 1.399 | (3.312)", "-0.97 | -1.96 | 0.600 | 2.274", "-0.47 | -0.95 | 0.141 | 1.326", "0.00 | 0.00 | 0.000 | 0.630", "0.25 | 0.51 | 0.040 | 0.357", "0.50 | 1.02 | 0.159 | 0.160", "0.75 | 1.53 | 0.357 | 0.040", "1.00 | 2.04 | 0.632 | 0.000", "1.47 | 2.99 | 1.347 | 0.141", "1.96 | 4.00 | 2.382 | 0.599", "2.47 | 5.03 | 3.727 | 1.397", "3.02 | 6.14 | 5.439 | 2.595"]}, "repeats": {"HSE06_in_84_sites_at_one_k_point": {"level_above_valence_band_eV": 3.43, "distance_u½Å": 1.93, "relaxation_energies_eV": [0.83, 0.83], "barriers_eV": {"electron": 0.8, "hole": 2.34}, "sum_of_that_cell's_own_two_relaxation_energies_at_those_structures_eV": {"HSE06 in our DFT code": 1.155, "HSE06 in VASP 6.6.1, at 600 eV": 1.155}}}, "host_crystal": {"primitive_cell_Å": ["0.0000 0.0000 -2.9061", "3.8027 -6.5865 0.0000", "-7.6055 0.0000 0.0000"], "supercell_matrix": [[0, 2, 1], [0, 1, -1], [-4, -1, 0]], "nearest_image_Å": 13.2, "means_over_directions_in_r²SCAN": {"optical_permittivity": 4.02, "static_permittivity": 7.75, "mean_longitudinal_optical_phonon_meV": 130}, "masses_of_one_band_and_valley_in_HSE06": {"electron": {"density_of_states": 0.71, "harmonic_mean": 0.47}, "hole": {"density_of_states": 1.0, "harmonic_mean": 0.96}}}, "notes_on_the_results": {"notes_with_values_in_HSE06_unless_they_name_another_method": ["This Ge_Si–v_N(0) lies 0.75 eV above the lowest that was found at that charge, which lies on site 1 of N's 2 kinds (3 Si at a mean 1.73 Å in the crystal). The level between the two charges' lowest states, which needs a change of site, is at 2.71 eV from the valence band's edge."]}, "run_times": ["HSE06 relaxation and search for lower electronic states in our DFT code, 4 runs (167 atoms): 18 to 26 s each on one H200.", "HSE06 in our DFT code: both charges' relaxations, the points of both curves, and the searches for lower electronic states, 2 runs (83 to 167 atoms): 64 to 126 s each on one H200.", "HSE06 relaxation of the perfect supercell, and band edges in the primitive cell, in our DFT code, 2 runs (84 to 168 atoms): 14 to 27 s each on one H200.", "HSE06 electron–phonon couplings with the band edges in our DFT code (167 atoms): 96 s on one H200.", "DD-r²SCAN in our DFT code: both charges' relaxations, the points of both curves, and the searches for lower electronic states (167 atoms): 168 s on one H200.", "DD-r²SCAN relaxation of the perfect supercell, and band edges in the primitive cell, in our DFT code (168 atoms): 17 s on one H200.", "HISS in our DFT code: both charges' relaxations, the points of both curves, and the searches for lower electronic states (167 atoms): 211 s on one H200.", "HISS relaxation of the perfect supercell, and band edges in the primitive cell, in our DFT code (168 atoms): 37 s on one H200.", "r²SCAN in our DFT code: both charges' relaxations, the points of both curves, and the searches for lower electronic states (167 atoms): 255 s on 32 vCPUs (AMD EPYC).", "r²SCAN relaxation of the perfect supercell, and band edges in the primitive cell, in our DFT code (168 atoms): 12 s on 32 vCPUs (AMD EPYC)."]}